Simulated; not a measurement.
{"material": "amorphous As₃₀Ge₁₁Si₁₁Te₄₈", "nominal_atomic_percent": {"As": 30.0, "Ge": 11.0, "Si": 11.0, "Te": 48.0}, "how_its_cells_were_made": "A learned potential (a NEP) cooled 6 melts of about 100 atoms (starting temperature 1200 K) at 0.7 K/ps, under 0.3 GPa, and another, PET-MAD, annealed them. VASP, in r²SCAN+rVV10 without spin, then relaxed each glass's atoms and volume at 0 K. The melts were cooled under a load, which was chosen to bring six trial glasses near their measured densities. So fast a quench leaves more disorder than a real glass has, and the composition may really crystallise or unmix.", "cells": 6, "density": {"method": "The volume that VASP's r²SCAN+rVV10 gave after the learned potential's quench.", "known_error": "It was about 4% under the measured density in 32 chalcogenide glasses and films.", "g_per_cm3": 4.94}, "thermal_conductivity": {"method": "Calculated by the harmonic theory of Allen and Feldman, in r²SCAN+rVV10 without spin, by our plane-wave PAW DFT code. That relaxed each cell's atoms again at its volume, to 0.003 eV/Å, and found its force constants by perturbation theory, at 300 eV and Γ. They were interpolated to 4×4×4 wavevectors, with the long-ranged forces of the Born charges. Those forces are left out in cell 4, where the filled and empty levels at that k-point, which may be a defect's, lie within 0.5 eV, and the levels there are smeared by 0.05 eV. A mode's diffusivity sums its couplings to the others by the heat flux, and we gave that sum's delta function a Gaussian's standard deviation of 0.35 to 0.37 meV, which is four spacings of the lower half of the modes. The modes have Bose–Einstein statistics, and the structure is frozen at every temperature. Anharmonicity, the long free paths of sound waves, any electrons' heat and a film's interfaces are left out.", "known_error": "It usually reads low, and it failed its check on changes. For about 35 chalcogenide glasses and films at room temperature, it gave a median of about 0.75 of the measured value, and 0.6 to 1.15 for eight in ten. Most bulk selenides read about 0.7, as did Ge₂Sb₂Te₅, the best-measured film, while one laboratory's films and two Te-rich glasses mostly read high. It followed the changes among bulk Ge–Ga–Se glasses, but among like tellurides it did worse than assuming none. Other temperatures are unchecked, and many such glasses soften or crystallise below 600 K.", "numerical_tests": "In tests on about ten chalcogenide cells, another k-point moved the value at 300 K by up to 4%, and the recommended 500 eV by about 1% at most. Leaving out the Born charges' forces lowered it by 2 to 6%. VASP's force constants, with our own sum, gave 7% more in one cell. Twice the atoms moved GeSe₂'s by −1 ± 3%.", "at_300_k_w_per_m_k": 0.128, "its_standard_error_over_the_cells": 0.002, "by_cell_at_300_k_w_per_m_k": {"1": 0.129, "2": 0.133, "3": 0.128, "4": 0.119, "5": 0.135, "6": 0.124}, "thermal_diffusivity_at_300_k_mm2_per_s": 0.104, "by_temperature_w_per_m_k": {"100 K": 0.119, "150 K": 0.124, "200 K": 0.126, "250 K": 0.127, "300 K": 0.128, "400 K": 0.129, "500 K": 0.129, "600 K": 0.129}}, "minimum_thermal_conductivity": {"method": "Cahill and Pohl's formula, for comparison, with the speeds of sound from Voigt's averages of VASP's r²SCAN+rVV10 elastic constants. For those a learned potential proposed how the ions follow a strain.", "known_error": "It reads high. For about 35 chalcogenides, the value at 300 K was a median 1.3 times the measured one, and 1.1 to 2.1 for eight in ten. Such cells' Young's moduli average about 14% under the measured ones, so the speeds are probably a little low.", "longitudinal_and_transverse_speeds_km_per_s": [2.34, 1.27], "at_300_k_w_per_m_k": 0.27, "at_high_temperature_w_per_m_k": 0.27}, "thermodynamics": {"method": "Our harmonic sums over the same r²SCAN+rVV10 modes of our DFT code, at constant volume.", "known_error": "They weren't checked against measurements. They leave out anharmonicity, expansion, the glass transition and the configurational entropy.", "heat_capacity_j_per_g_k": {"100 K": 0.186, "150 K": 0.218, "200 K": 0.235, "250 K": 0.244, "300 K": 0.249, "400 K": 0.255, "500 K": 0.258, "600 K": 0.259}, "vibrational_entropy_at_300_k_j_per_k_and_mole_of_atoms": 42.4, "zero_point_energy_mev_per_atom": 26.4}, "vibrations": {"method": "Our sums over the same harmonic r²SCAN+rVV10 modes and Allen–Feldman diffusivities of our DFT code, with the cells pooled. A participation ratio is 1 where all atoms share a mode's energy equally.", "known_error": "They weren't checked against measurements. In four cells of various glasses, VASP's wavenumbers agreed within about 5 cm⁻¹ (root mean square). So small a cell describes the lowest band poorly, and overstates a localised mode's participation ratio.", "columns": ["per cent of the modes", "their mean diffusivity in mm²/s", "per cent of the conductivity at 300 K", "their mean participation ratio at Γ", "per cent of the infrared intensity at Γ, by the Born charges of cells 1, 2, 3, 5 and 6"], "by_wavenumber_per_cm": {"0 to 50": [17.8, 0.281, 50.8, 0.36, 5.3], "50 to 100": [29.2, 0.137, 40.1, 0.4, 10.8], "100 to 150": [12.7, 0.035, 4.4, 0.19, 11.1], "150 to 200": [13.4, 0.017, 2.2, 0.1, 17.1], "200 to 250": [15.0, 0.014, 2.0, 0.08, 14.2], "250 to 300": [1.1, 0.002, 0.0, 0.03, 1.6], "300 to 350": [3.6, 0.007, 0.2, 0.03, 18.8], "350 to 400": [6.4, 0.007, 0.3, 0.03, 19.8], "400 to 450": [0.7, 0.001, 0.0, 0.02, 1.3], "450 to 500": [0.1, 0.0, 0.0, 0.02, 0.0]}}, "dielectric_response": {"method": "Perturbation theory in r²SCAN+rVV10 by our DFT code, on one shifted k-point, with the ions' part from the harmonic modes at Γ. One soft mode can dominate that part in a cell, so these are medians over cells 1, 2, 3, 5 and 6.", "known_error": "These weren't checked against measurements, and defect levels in a quenched cell's gap can inflate them. In 99 chalcogenide cells the electronic constant was a median 6% above that of a method in VASP, and the static one 9%. In cells 1, 2, 3, 5 and 6, the program warned that the k-points may be too few for this response.", "electronic_dielectric_constant": 12.6, "static_dielectric_constant": 17.6, "mean_born_charges_e": {"As": 0.22, "Ge": 2.05, "Si": 1.73, "Te": -1.0}}, "run_times": ["r²SCAN+rVV10 relaxation, perturbation theory with a field and Allen–Feldman sums in our DFT code, 5 runs (100 atoms): 999 to 1,228 s each on 16 vCPUs (AMD EPYC).", "r²SCAN+rVV10 relaxation, perturbation theory and Allen–Feldman sums in our DFT code (100 atoms): 906 s on 16 vCPUs (AMD EPYC)."]}